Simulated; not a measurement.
{"formula": "Y2Fe14B", "space_group": "P4_2/mnm", "property": "the elastic constants, and the bulk, shear and Young's moduli, in HSE06+D3", "method": {"name": "small strains in HSE06, starting from the crystal as relaxed in HSE06+D3", "program": "dft", "run_in": "HSE06+D3", "as_run": ["There are no elastic constants in HSE06+D3. We keep it to crystals with fewer electrons or more symmetry."], "in_general": "The crystal is relaxed in HSE06, with D3 dispersion if its ground state is in HSE06+D3 or has layers, chains or molecules, and strained slightly along each independent direction, in its magnetic order. Each cell's atoms are relaxed on a coarse k-mesh, and r²SCAN's change of stress on a fine one corrects for that, except in magnetic, correlated or nearly gapless insulators. The moduli are Hill's means at 0 K. The DFT code relaxes the crystal and each strained cell's atoms, and gives the stresses. Our own scripts combine them and fit the constants."}, "values": {"bulk_modulus_in_HSE06+D3_in_GPa": null, "shear_modulus_in_HSE06+D3_in_GPa": null, "Young's_modulus_in_HSE06+D3_in_GPa": null}, "structure": {"cell": {"a": 8.75, "c": 12.067}, "sites": [["Y", "4f", 0.1457, 0.1457, 0], ["Y", "4g", 0.2643, 0.7357, 0], ["Fe", "4c", 0, 0.5, 0], ["Fe", "4e", 0, 0, 0.3846], ["Fe", "8j", 0.1835, 0.1835, 0.255], ["Fe", "8j", 0.4016, 0.4016, 0.3001], ["Fe", "16k", 0.0352, 0.6395, 0.176], ["Fe", "16k", 0.0649, 0.727, 0.3717], ["B", "4f", 0.3742, 0.3742, 0]], "relaxed_in": "HSE06+D3", "starting_structure": "a measured one from the Crystallography Open Database"}, "notes_on_the_results": {"notes": ["There are no elastic constants in HSE06+D3. We keep it to crystals with fewer electrons or more symmetry."]}, "run_times": {"this_calculation": ["r²SCAN+rVV10 relaxation in a fixed cell for the elastic constants, 5 runs (68 atoms, 144 k-points, spin-polarised): from 28 min (5 steps) to 3.1 h (6 steps) on 32 vCPUs (AMD EPYC), summing to 7.1 h."]}}